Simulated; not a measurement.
{"formula": "BaBi2B4O10", "space_group": "P2_1/c", "property": "surface energy and band edges", "of": {"face": "(0 0 1)", "termination": "O, with BO3 at 0.27 Å, BiO at 0.46 Å, BaBi at 0.60 Å, O at 0.74 Å, B at 1.00 Å, 2 B at 1.15 Å, O at 1.52 Å, O at 1.62 Å, 2 O at 1.84 Å, 2 O at 2.38 Å, O at 2.60 Å, O at 2.70 Å, 2 B at 3.07 Å, B at 3.22 Å, O at 3.48 Å and BaBi2O at 3.69 Å beneath it as cut"}, "method": {"name": "r²SCAN on a slab, with HSE06 for the band edges that are marked so", "program": "dft", "known_error": "In our tests on ten faces, ionisation energies were on average 0.4 eV off in HSE06 and 0.8 in r²SCAN, and up to 1.1 and 1.7 too low (MgO), and seven faces' affinities 0.3 and 0.4 eV off on average, and up to 0.9 and 1.2; the surface energy is untested."}, "notes": ["The cut breaks 6.2 Ba–O (2.77 to 2.88 Å) and 3.1 Bi–O (2.60 Å) bonds per nm², besides 3.1 Bi–O (2.91 Å) contacts, for the two new faces together.", "The slab is bare and stoichiometric. A learned potential (PET-OMat) chose its cut and starting positions, from which r²SCAN relaxed it, with its middle held. A reconstruction may have been missed.", "The remaining notes are on the crystal's structure and ground state.", "With spin–orbit coupling a gap in r²SCAN is usually too narrow, so it needn't be nearer the real one than the gap without."], "caution": "The crystal's structure or ground state is in some doubt; see the notes after the results.", "values": {"surface_energy_J_per_m2": 0.31, "ionisation_energy_eV": 5.82, "electron_affinity_eV": 1.9, "ionisation_energy_hse06_eV": 6.35, "electron_affinity_hse06_eV": 1.65, "gap_at_face_eV": 3.92, "tensile_surface_stress_averaged_over_directions_N_per_m": 0.8, "outer_atoms_move_out_from_slab_middle_A": {"O": 0.04}}, "structure": {"cell": {"a": 10.173, "b": 6.392, "c": 12.491, "beta": 102.99}, "sites": [["Ba", "4e", 0.1276, 0.0936, 0.3765], ["Bi", "4e", 0.273, 0.6493, 0.6283], ["Bi", "4e", 0.4834, 0.178, 0.6169], ["B", "4e", 0.0063, 0.1094, 0.1048], ["B", "4e", 0.1971, 0.1292, 0.659], ["B", "4e", 0.2166, 0.5842, 0.3276], ["B", "4e", 0.3879, 0.2049, 0.8297], ["O", "4e", 0.0556, 0.5818, 0.6374], ["O", "4e", 0.0889, 0.2353, 0.5766], ["O", "4e", 0.1264, 0.6641, 0.3996], ["O", "4e", 0.1323, 0.0083, 0.73], ["O", "4e", 0.2733, 0.5024, 0.0966], ["O", "4e", 0.2874, 0.7272, 0.7982], ["O", "4e", 0.2889, 0.2124, 0.2257], ["O", "4e", 0.313, 0.0653, 0.8885], ["O", "4e", 0.4385, 0.124, 0.4054], ["O", "4e", 0.4959, 0.0965, 0.7901]], "relaxed_in": "r²SCAN", "starting_structure": "a calculated one from the Materials Project", "slab": {"atoms": 136, "thickness_A": 24.3, "surface_cell": {"a": 6.39, "b": 10.17, "gamma": 90.0}}}, "ground_state": {"method": "r²SCAN", "program": "dft", "energy_above_hull_meV_per_atom": 0, "magnetic_order": "none"}, "notes_on_the_results": {"notes": ["The values leave out spin–orbit coupling, which takes the crystal's gap from 3.92 to 3.51 eV, and can move both band edges.", "The remaining notes are on the crystal's structure and ground state.", "The ground state's band edges weren't searched for again with spin–orbit coupling, so its gap with that may be too wide.", "Without spin–orbit coupling, a wide gap in r²SCAN of an oxide of Bi is typically within about 10% of the measured edge of absorption."]}, "run_times": {"this_property": ["The learned potential PET-OMat, first guess at the structure, which DFT may not use (68 atoms): 29 s on 4 vCPUs (AMD EPYC).", "The learned potential PET-OMat, screening and relaxations of candidate slabs, 6 runs: from 11 s (at most 128 atoms) to 21 min (at most 200 atoms, 8 faces) on 16 vCPUs (AMD EPYC), summing to 42 min.", "r²SCAN relaxation in a fixed cell, 8 runs (cell with vacuum): from 28 s (68 atoms, 6 k-points, 7 steps) to 3.1 min (204 atoms, 4 k-points, 9 steps) on 16 vCPUs, summing to 14 min.", "r²SCAN single point, 15 runs: from 12 s (68 atoms, 16 k-points) to 1.8 min (204 atoms, 4 k-points, cell with vacuum) on 16 vCPUs (AMD EPYC), summing to 11 min.", "r²SCAN single point with band energies, 6 runs: from 11 s (68 atoms, 12 k-points, bands at 1 k-point) to 4.9 min (204 atoms, 4 k-points, bands at 14 k-points, cell with vacuum) on 16 vCPUs, summing to 15 min.", "HSE06 single point with band energies (68 atoms, 12 k-points, bands at 2 k-points): 46 s on 32 vCPUs (AMD EPYC).", "HSE06 single point, 4 runs (cell with vacuum): from 52 s (68 atoms, 4 k-points) to 4.2 min (136 atoms, 2 k-points) on 16 vCPUs, summing to 9.8 min.", "Together these used 25 vCPU-hours.", "These runs were for 4 cuts of its faces together."]}}